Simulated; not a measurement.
{"property": "capture of carriers at a defect's level", "host": "4H-SiC", "formula": "SiC", "space_group": "P6_3mc", "defect": "a vacancy of Si next to an interstitial O", "symbol": "v_Si–O_i", "level": "(+1/0)", "lies_on": "the hexagonal site of Si", "series": ["Capture at the levels of v_Si–O_i in 4H-SiC", "Capture at the (+1/0) level of v_Si in 4H-SiC, alone and with a neighbouring defect", "Capture at the (+1/0) level of O_i in 4H-SiC, alone and with a neighbouring defect"], "method": "Every value is calculated by DFT, and not measured, in our plane-wave PAW DFT code. Each is under its method's name: the screened hybrid HSE06; DD-r²SCAN, which is r²SCAN with a share of 1/ε∞ = 0.151 of unscreened exact exchange; the middle-range hybrid HISS; or plain r²SCAN, whose gap is too narrow. The cell has 160 sites, on r²SCAN's lattice, with a shifted 2×2×2 k-mesh and smooth cutoffs centred on 510 eV (HSE06 and HISS) and 540 eV (DD-r²SCAN and r²SCAN). Each charge's start came from a search of many sites, shapes and spins in r²SCAN and HSE06, on an earlier build. HSE06 relaxed those starts. To find two states that a downhill path joins, one charge's structure is then given the other charge and relaxed. Each method relaxed both states at those spins, and followed each along the line through the minima, with closed shells kept unpolarised. Lower electronic states were searched for at both minima's structures, and not at the other points. The points take a looser SCF tolerance than the default, which moved a test's energy by under 0.2 meV. Where the carrier leaves its orbital on the defect, the difference of the two curves is extended as a straight line. Levels have Kumagai and Oba's correction (Phys. Rev. B 89, 195205), and count from that method's own band edges. The ions beyond the cell are added, as a second vibration that a point charge displaces, to the relaxation energies, Huang–Rhys factors, light, barriers and cross-sections. Cross-sections follow Alkauskas, Yan and Van de Walle (Phys. Rev. B 90, 075202), on each method's anharmonic curves. All take HSE06's electron–phonon coupling with the bands within 26 meV of the edge, uncorrected for the cell's charge, and a point charge's Sommerfeld factor at HSE06's harmonic mean mass. That analysis is by our own code. There is no spin–orbit coupling, dispersion term, vibrational entropy or narrowing of the gap by vibrations.", "lab_check": {"result": "This kind missed most of the marks that were set before it was compared with measurements. Only its levels passed. The figures are HSE06's, mostly for Si, Ge and GaN, and no gate oxide or silicon nitride was checked.", "levels": "Passed in HSE06 and DD-r²SCAN, and missed in the other two. 55 of 57 were found, and missed by 0.13 eV on average (10% of the gap), and by up to 0.67. DD-r²SCAN's missed by 0.13, HISS's by 0.18 and r²SCAN's by 0.28. Differences within a host missed by 0.14 eV, which is 90% of their mean size, though those over 0.2 eV had the right sign in 93% of pairs. The only three in oxides (Ga₂O₃ and ZnO) were all about 0.4 eV too shallow (34 to 71% of their depth). HSE06's gaps of GaN and AlN are 8% too narrow, and the other hybrids' 5 to 16% too wide. Oxides' gaps may be further off.", "relaxation_energies": "Missed. 20 were too large by 0.17 eV on average (53% of the measured mean), as an offset and not a factor, and the other hybrids' were larger still. In GaN about 0.07 eV of that comes from how the measured ones are defined. Changes within a host were good to 28%, and those over 0.1 eV had the right sign in 96% of pairs. Ten phonon energies were 37% too low, largely as they leave out the ions beyond the cell.", "light": "Missed. All 16 energies were too low, by 0.45 eV on average (17%; DD-r²SCAN's missed by 12% and HISS's by 11%) and by up to 1.3 in ZnO, though changes over 0.2 eV within a host all had the right sign. Ten widths in GaN were within 11% on average, but their order was unreliable.", "cross_sections": "Missed badly. 30 of 44 got a value. The 16 that release under three times their relaxation energy were off by a median factor of 10, and by up to 10⁵. The other 14 were off by a median factor of about 6,000, and by up to 10¹⁰ or more, nearly all too low, as were all 7 at attractive centres.", "barriers": "Missed. The cross-sections' own had a value for only 11, which missed by 0.02 eV on average, or as much as their size. Of the 16 classical barriers on the curves, 8 were under 0.1 eV, and the rest were 0.12 to 2.3 eV. So a high barrier or a small cross-section here doesn't show that the real capture is slow."}, "known_error": "A random sample, of 69 levels of 25 defects, was repeated in HSE06 in a cell about twice as large, at one k-point. In gaps over 2 eV the levels moved by 0.3% of the gap on average, the relaxation energies by 1.5% of their mean and the barriers by 5% of theirs. In narrower gaps those were 1.3%, 7% and 27%, the last mostly in a few cases. Cross-sections typically moved under twofold, but at worst by over 10⁵ (in Ge). By the later, fuller set of those repeats, about one in nine distances between the minima, and one in seven Huang–Rhys factors, moved by 10% or more. Searching 26 crossings in all coordinates changed their barriers by about 20% of their mean, and lowered 5 by over 0.1 eV. In a small cell, VASP's HSE06 repeated 172 sums of the two relaxation energies to 0.3% of their mean in the wider gaps, and to 0.5% in the narrower. In one more it ended in another electronic state, and was 55% higher. A barrier that rests on an extended curve is rough. Searching 61 defects again, with three times the random moves, found a lower state at 7 of their 183 stable charges (4%).", "definitions": "Q is the mass-weighted distance along the straight line from the higher charge's minimum (x = 0) to the lower's (x = 1). A charge's relaxation energy is its energy at the other's structure above its own minimum. Its phonon energy is from the cell's curvature along Q about that minimum, and its Huang–Rhys factor counts the phonons in its relaxation. A barrier on the curves is the least classical energy at which the two states meet, with the carrier at its band's edge. Tunnelling or a crossing off the line can make a real activation energy far lower, and a repulsive centre's field adds to it. Marcus's is (released − λ)²/4λ, for the mean relaxation energy λ, where the two are within twofold. A capture is inverted if it releases more than the final charge's relaxation energy. Light's energies are vertical ones, between the level and that band's edge. They're given where they lie in the gap and both charges keep the carrier on the defect, and don't show that it glows. A width is at half height, for a Gaussian. It takes one vibration along the line for all those in the cell, and so is narrower than they would give wherever soft and stiff ones both take part. A cross-section is for direct capture by many phonons alone, into one final structure, and is the coefficient over √(3kT/m), with the density-of-states mass. It leaves out capture through excited or hydrogen-like states, other vibrations, Auger capture and light, so a real one can be far larger. The carrier is taken to be in its band, though many oxides trap holes by themselves. A host's atom between the sites, with an empty site beside it, has sometimes just swung aside by about 1 Å, with its bonds whole. A small v is a vacancy.", "notes_with_values_in_HSE06_unless_they_name_another_method": ["Some of these results are doubtful; see the notes after them."], "band_gap_eV": {"HSE06": 3.14, "DD-r²SCAN": 3.5, "HISS": 3.68, "r²SCAN": 2.61}, "level_above_valence_band_eV": {"HSE06": 0.7, "DD-r²SCAN": 0.69, "HISS": 0.88, "r²SCAN": 0.24}, "distance_between_the_minima_u½Å": {"HSE06": 2.73, "DD-r²SCAN": 2.66, "HISS": 2.88, "r²SCAN": 2.44}, "longest_move_of_an_atom_Å": {"HSE06": 0.42, "DD-r²SCAN": 0.42, "HISS": 0.46, "r²SCAN": 0.39}, "part_of_each_relaxation_energy_from_ions_beyond_the_cell_eV": 0.09, "states": [{"charge": 1, "net_spin_μB": 1, "structure_in_HSE06": "One O lies 0.42 Å from a 4-fold site of Si, with 3 C at 1.64 to 1.65 Å.", "relaxation_is_a_rough_one_from_an_extended_curve_in": "HSE06 and DD-r²SCAN", "relaxation_energy_eV": {"HSE06": 0.62, "DD-r²SCAN": 0.55, "HISS": 0.75}, "phonon_energy_meV": {"HSE06": 50, "DD-r²SCAN": 46, "HISS": 55, "r²SCAN": 24}, "Huang_Rhys_factor": {"HSE06": 11.0, "DD-r²SCAN": 11.0, "HISS": 13.0, "r²SCAN": 7.1}}, {"charge": 0, "net_spin_μB": 0, "structure_in_HSE06": "One O lies 0.48 Å from a 4-fold site of Si, with 2 C at 1.52 Å.", "relaxation_energy_eV": {"HSE06": 1.03, "DD-r²SCAN": 1.18, "HISS": 1.42, "r²SCAN": 0.89}, "phonon_energy_meV": {"HSE06": 42, "DD-r²SCAN": 43, "HISS": 44, "r²SCAN": 43}, "Huang_Rhys_factor": {"HSE06": 23.0, "DD-r²SCAN": 26.0, "HISS": 31.0, "r²SCAN": 20.0}}], "electron_capture": {"reaction": "v_Si–O_i(+1) + e⁻ → v_Si–O_i(0)", "centre": "attractive", "energy_released_eV": {"HSE06": 2.44, "DD-r²SCAN": 2.81, "HISS": 2.8, "r²SCAN": 2.36}, "barrier_rests_on_an_extended_curve_in": "HSE06, DD-r²SCAN and HISS", "barrier_on_the_curves_eV": {"HSE06": "1.0 to 1.6, by where the extension begins", "DD-r²SCAN": "1.7 to over 2.5, by where the extension begins", "r²SCAN": "not found, as too few points count"}, "emitted_light_eV": {"HSE06": 1.41, "DD-r²SCAN": 1.63, "HISS": 1.38, "r²SCAN": 1.47}, "absorbed_light_that_frees_the_carrier_eV": {"HISS": 3.55}, "doubts_on_the_cross_section": "The coupling was taken at a minimum beyond the stretch over which the curves follow one orbital, so it may be another orbital's. An attractive centre often captures much faster through its hydrogen-like states.", "direct_multiphonon_cross_section_at_300_K_cm²": {"HISS": 4.2e-17}, "in_HSE06": {"coupling_eV_per_u½Å": 0.019, "coupling_taken_at": "v_Si–O_i(0)", "Sommerfeld_factor_at_300_K": 9.5}}, "hole_capture": {"reaction": "v_Si–O_i(0) + h⁺ → v_Si–O_i(+1)", "centre": "neutral", "energy_released_eV": {"HSE06": 0.7, "DD-r²SCAN": 0.69, "HISS": 0.88, "r²SCAN": 0.24}, "barrier_rests_on_an_extended_curve_in": "HSE06, DD-r²SCAN and HISS", "barrier_on_the_curves_eV": {"HSE06": 0.01, "DD-r²SCAN": 0.01, "HISS": 0.03, "r²SCAN": 0.0}, "emitted_light_eV": {"HISS": 0.13}, "absorbed_light_that_frees_the_carrier_eV": {"HSE06": 1.73, "DD-r²SCAN": 1.87, "HISS": 2.3, "r²SCAN": 1.13}, "doubts_on_the_cross_section": "The coupling was taken at a minimum beyond the stretch over which the curves follow one orbital, so it may be another orbital's.", "direct_multiphonon_cross_section_at_300_K_cm²": {"HSE06": 1.2e-15, "DD-r²SCAN": 1.3e-15, "HISS": 1.9e-15, "r²SCAN": 2.6e-15}, "its_range_among_the_hybrids_in_decades": 0.2, "in_HSE06": {"coupling_eV_per_u½Å": 0.0091, "coupling_taken_at": "v_Si–O_i(+1)", "Sommerfeld_factor_at_300_K": 1.0, "coefficient_at_300_K_cm³_per_s": 1.1e-08, "cross_section_cm²": {"150 K": 1.8e-15, "450 K": 9.1e-16}, "its_activation_energy_near_300_K_eV": -0.02}}, "agreement_between_methods": {"the_level_lies": {"in the gap's lower half": "HSE06, DD-r²SCAN, HISS and r²SCAN"}, "the_electron's_capture_is": {"inverted": "HSE06, DD-r²SCAN, HISS and r²SCAN"}, "the_hole's_capture_is": {"inverted": "HSE06, DD-r²SCAN and HISS", "not inverted": "r²SCAN"}, "range_of_λ_among_the_hybrids_as_percent_of_its_mean": 28}, "atoms_in_HSE06": {"orbital_that_takes_the_carrier": "By Löwdin's projections at x = 0.5 and one k-point, which can make like atoms differ, it has 49% on C3 (mostly p) and 13% on O1 (mostly p), and 5% on the half of the atoms that is furthest from the defect.", "bonds_and_near_distances_that_change_most_Å_from_+1_to_0": ["C3–O1 1.652 → 2.475", "Si3–C3 1.983 → 1.833", "C2–O1 1.648 → 1.520", "C1–O1 1.645 → 1.521", "C3–Si2 1.921 → 1.834", "C3–Si1 1.920 → 1.834"], "columns": "atom | place at x = 0, in Å from the defect's middle | move to x = 1, in Å | moments at x = 0 and 1, in μB | Bader charges likewise", "nearest_atoms": ["O1 | 0.00 0.00 0.00 | 0.00 -0.02 -0.42 | 0.04 -0.01 | -0.82 -0.92", "C1 | -1.41 0.52 -0.68 | 0.05 0.03 -0.13 | 0.01 0.00 | -1.66 -1.65", "C2 | 1.41 0.52 -0.68 | -0.05 0.03 -0.13 | 0.01 0.00 | -1.67 -1.65", "C3 | 0.00 -0.29 1.63 | 0.00 -0.11 0.40 | 0.01 -0.54 | -1.66 -2.24", "C4 | 0.00 -2.45 -0.86 | 0.00 0.02 0.01 | 0.56 0.54 | -2.23 -2.23", "Si1 | 1.56 0.54 2.37 | -0.02 -0.03 0.05 | 0.00 -0.05 | 2.86 2.88", "Si2 | -1.57 0.54 2.37 | 0.02 -0.04 0.05 | 0.00 -0.05 | 2.86 2.88", "Si3 | 0.00 -2.17 2.28 | 0.00 -0.03 0.11 | 0.01 -0.05 | 2.82 2.88"]}, "curves_in_HSE06": {"columns": "x | Q in u½Å | the cell's energy in eV above its own minimum, of v_Si–O_i(+1) | of v_Si–O_i(0). Brackets mark a point that the curve leaves out, as one charge's electrons are changing their state there or before it, and a dash one that wasn't obtained.", "points": ["-0.60 | -1.64 | 2.677 | (3.629)", "-0.51 | -1.39 | 1.572 | (2.540)", "-0.38 | -1.04 | 0.666 | (1.647)", "0.00 | 0.00 | 0.000 | (0.944)", "0.25 | 0.68 | 0.077 | 0.788", "0.50 | 1.36 | 0.200 | 0.405", "0.75 | 2.05 | (0.316) | 0.102", "1.00 | 2.73 | (0.428) | 0.000", "1.29 | 3.52 | (0.649) | 0.128", "1.64 | 4.47 | (1.161) | 0.579", "2.01 | 5.48 | (2.017) | 1.386", "2.40 | 6.56 | (3.267) | 2.603"]}, "host_crystal": {"primitive_cell_Å": ["3.0779 0.0000 0.0000", "-1.5390 2.6655 0.0000", "0.0000 0.0000 10.0772"], "supercell_matrix": [[0, 4, 0], [2, -1, -1], [-5, -2, 0]], "nearest_image_Å": 12.3, "means_over_directions_in_r²SCAN": {"optical_permittivity": 6.64, "static_permittivity": 10.0, "mean_longitudinal_optical_phonon_meV": 121}, "masses_of_one_band_and_valley_in_HSE06": {"electron": {"density_of_states": 0.35, "harmonic_mean": 0.34}, "hole": {"density_of_states": 1.6, "harmonic_mean": 0.68}}}, "notes_on_the_results": {"notes_with_values_in_HSE06_unless_they_name_another_method": ["The search for starts, in HSE06 or r²SCAN, met a state well under its own lowest v_Si–O_i(+1), at this charge or another, in which the host had rearranged further or another defect had formed. That state wasn't taken as a start.", "The search for starts, in HSE06 or r²SCAN, met a state well under its own lowest v_Si–O_i(0), at this charge or another, in which the host had rearranged further or another defect had formed. That state wasn't taken as a start.", "In the search for starts v_Si–O_i(0) had another spin within 0.1 eV, so its spin is undecided.", "v_Si–O_i(0) has opposed moments, and may be a broken-symmetry stand-in for its true spin state.", "When the lowest v_Si–O_i(+1) was given an electron, it relaxed to a state 0.68 eV above the lowest v_Si–O_i(0).", "In HSE06 and DD-r²SCAN v_Si–O_i(+1) changes its electronic state on the way to the valence band, probably as its remaining electron hops to the carrier's atom. Its curve is extended from before that change.", "In HSE06, DD-r²SCAN and HISS the carrier changes its orbital on the defect between the minima. The curves keep to one orbital, so barriers beyond that change are less sure.", "In DD-r²SCAN the range of the electron's barrier includes an extension from a point at which two orbitals seem to mix, which tends to be too high.", "In r²SCAN the curves leave out one or more points at or between the minima, from where the energy or slope breaks from their trend, so barriers beyond that are less sure."]}, "run_times": ["HSE06 relaxation and search for lower electronic states in our DFT code, 4 runs (160 atoms): 27 to 37 s each on one H100.", "HSE06 in our DFT code: both charges' relaxations, the points of both curves, and the searches for lower electronic states (160 atoms): 260 s on one H100.", "HSE06 relaxation of the perfect supercell, and band edges in the primitive cell, in our DFT code (160 atoms): 17 s on one H200.", "HSE06 electron–phonon couplings with the band edges in our DFT code (160 atoms): 195 s on one H100.", "DD-r²SCAN in our DFT code: both charges' relaxations, the points of both curves, and the searches for lower electronic states (160 atoms): 345 s on one H100.", "DD-r²SCAN relaxation of the perfect supercell, and band edges in the primitive cell, in our DFT code (160 atoms): 22 s on one H200.", "HISS in our DFT code: both charges' relaxations, the points of both curves, and the searches for lower electronic states (160 atoms): 349 s on one H100.", "HISS relaxation of the perfect supercell, and band edges in the primitive cell, in our DFT code (160 atoms): 24 s on one H200.", "r²SCAN in our DFT code: both charges' relaxations, the points of both curves, and the searches for lower electronic states (160 atoms): 1,591 s on 32 vCPUs (AMD EPYC 9755).", "r²SCAN relaxation of the perfect supercell, and band edges in the primitive cell, in our DFT code (160 atoms): 27 s on 32 vCPUs (AMD EPYC)."]}